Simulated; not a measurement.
{"formula": "BaCu2GeS4", "space_group": "P3_121", "property": "point defect", "of": {"defect": "Nd on Cu's site"}, "method": {"name": "r²SCAN supercell at one k-point, searched from several starting structures in PBEsol, corrected for its size, and set against HSE06's band edges, with the 4f electrons of Nd held in the core, as many as Nd³⁺ has", "program": "VASP 6.6.1, with our DFT code for the band edges and the permittivity, and pydefect 0.10.1 for the correction", "known_error": "This sort of defect wasn't checked systematically, but donors' levels deeper than 0.1 eV were 0.4 eV from measured ones on average, and anion vacancies' 0.6 eV; any level at which the 4f shell of Nd gains or loses an electron is missing, and so is any charge that needs one; formation energies were 0.5 eV off for Schottky and Frenkel pairs, nearly all in halides, and a like calculation of neutral oxygen vacancies was 0.8 eV off."}, "notes": ["Charges from +2 to −2 were calculated, in a supercell of 72 atoms whose images lie 10.8 Å apart. There, at one mean-value k-point, away from Γ, VASP relaxed 21 defect structures with PBEsol, and then, with r²SCAN, the best at each charge that the defect held. A relaxation stops, often at its first step in the second functional, once it is predicted to gain under 4 meV more in the first or 8 meV in the second, and that gain is counted. One that runs out of steps may have up to 50 meV left. The size correction (after Kumagai and Oba) uses a static permittivity of 10.3 to 10.4 by axis.", "The 4f electrons of Nd are held in the core, so any band edge, level or trapping that they would bring is left out.", "Only the nearest neighbours are listed, so longer bonds may be left out.", "The remaining notes are on the crystal's structure and ground state.", "A measured crystal that otherwise matches it is reported with a distortion to a lower symmetry, which the calculated one lacks.", "r²SCAN puts Cu's and Ag's filled d levels too high, so such a compound's gap is typically 0.6 to 1.1 eV too narrow, and can close."], "caution": "Some of these results are doubtful; see the notes after them.", "values": {"host_band_gap_eV": 2.39, "stable_charges": [2, 0, -2], "further_charges_may_be_stable": true, "transition_levels": [{"charges": "+2/0", "above_valence_band_eV": 1.26, "below_conduction_band_eV": 1.12}, {"charges": "0/-2", "above_valence_band_eV": 2.02, "below_conduction_band_eV": 0.36}], "formation_energy_with_fermi_level_at_valence_band_top_eV": {"+2": 0.87, "+1": 2.23, "0": 3.4, "-1": 5.51, "-2": 7.45}, "formation_energy_with_fermi_level_in_mid_gap_eV": 3.26, "growth_for_these_energies": {"favours_the_defect": "most", "chemical_potentials_from_elements_at_0_K_eV": {"Nd": -4.82, "Cu": -0.01}, "in_equilibrium_with": ["elemental Ge", "solid Ba₂GeS₄ (structure by analogy)", "solid BaNdCuS₃ (structure by analogy)", "solid Nd₃CuGeS₇ from the Materials Project"]}, "capture_of_a_carrier": {"charge_before": 1, "captures": "electron", "zero_phonon_line_eV": 1.22, "relaxation_energy_eV": 0.47, "mean_phonon_energy_meV": 24, "huang_rhys_factor": 19.3, "classical_barrier_to_nonradiative_capture_eV": 0.3, "emission_peak_if_radiative_eV": 0.75, "emission_width_at_300_K_eV": 0.38}}, "structure": {"cell": {"a": 6.229, "c": 15.446}, "sites": [["Ba", "3a", 0.4318, 0, "1/3"], ["Cu", "6c", 0.0684, 0.4218, 0.4221], ["Ge", "3b", 0.2886, 0, "5/6"], ["S", "6c", 0.0461, 0.5306, 0.0528], ["S", "6c", 0.0944, 0.7632, 0.498]], "relaxed_in": "r²SCAN", "starting_structure": "a measured one from the Crystallography Open Database"}, "ground_state": {"method": "r²SCAN", "program": "our DFT code", "energy_above_hull_meV_per_atom": 0, "magnetic_order": "none"}, "notes_on_the_results": {"notes": ["Aligned by the mean electrostatic potential, HSE06's valence-band top lies 0.67 eV below r²SCAN's, and its conduction-band bottom 0.24 eV above r²SCAN's, whose gap is 1.48 eV with the supercell's settings. Unless it is said below, a deep level stays put while those edges move, so its depth changes by that edge's shift.", "The level (+2/0) takes more than one electron at once, but there the charge +1 lies 0.09 eV higher, so near that a negative U isn't shown. The level (0/−2) takes more than one electron at once, but there the charge −1 lies 0.09 eV higher, so near that a negative U isn't shown.", "At a charge of +2, it has 6 S at 2.69 to 3.08 Å, where Cu had 4 S at 2.33 to 2.39 Å, and lies 1.0 Å off the site. At a charge of 0, it has 5 S at 2.65 to 3.05 Å and 1 Ge at 2.90 Å, where Cu had 4 S at 2.33 to 2.39 Å (of which 1 S is now 3.66 Å away), and lies 1.5 Å off the site. At a charge of −2, it has 6 S at 2.66 to 3.04 Å, 1 Ge at 2.86 Å and 1 Cu at 3.02 Å, where Cu had 4 S at 2.33 to 2.39 Å (of which 1 S is now 4.05 Å away), and lies 1.9 Å off the site, and 2 S atoms have moved 0.9 to 1.1 Å off their sites.", "At a charge of +1 the defect can capture an electron from the conduction-band bottom, which frees 1.22 eV. The atoms then move, by 4.2 amu^½ Å in mass-weighted distance, and give 0.47 eV to phonons, so the emission peaks at 0.75 eV. Of that relaxation, 0.06 eV is the correction for the cell's size, mostly for the ions' polarisation beyond it. The motion and its forces are only those within the cell. By the forces that set off that motion, the phonons' mean energy is 24 meV, and so the Huang–Rhys factor is 19. That makes the band 0.25 eV wide at half its height in the cold, and 0.38 eV at 300 K. The two states' parabolas cross 0.30 eV up, which is the classical barrier to capture without light. Any error in HSE06's gap passes into these energies. This capture is at the level (+1/0), 1.17 eV above the valence-band top and 1.22 eV below the conduction-band bottom. That isn't among the levels above, since the state at a charge of +1 misses being stable by 0.09 eV where it comes nearest. In that state, with one unpaired electron and 54% of the atoms' spin on two S and one Ge, it has 5 S at 2.65 to 3.06 Å and 1 Ge at 3.03 Å, where Cu had 4 S at 2.33 to 2.39 Å (of which 1 S is now 3.42 Å away), and lies 1.3 Å off the site. Stiff modes rule the phonons' mean energy, so the Huang–Rhys factor is a lower bound. This isn't the light of a transition within Nd's own d or f shells, which wasn't calculated. In our tests in GaN, this method's emission peaks were 0.15 to 0.9 eV too low.", "The remaining notes are on the crystal's structure and ground state.", "The crystal's relaxation began in space group P3_1 with 24 atoms in the primitive cell, and ended within 0.03 Å of the higher symmetry of space group P3_121."]}, "run_times": {"this_property": ["Our DFT code, r²SCAN single point (24 atoms, 36 k-points): 27 s on 4 vCPUs (Intel Xeon Platinum 8259CL).", "Our DFT code, HSE06 single point with band energies (24 atoms, 36 k-points, bands at 1 k-point): 4.3 min on 16 vCPUs (AMD EPYC).", "Our DFT code, r²SCAN single point with band energies (24 atoms, 50 k-points, bands at 4 k-points): 38 s on 4 vCPUs (Intel Xeon Platinum 8488C).", "Our DFT code, r²SCAN DFPT Γ-point phonons, permittivity and Born charges with their ground state (24 atoms, 50 k-points, further k-points of its own for the field's response): 4.0 min on 16 vCPUs (AMD EPYC).", "pydefect, finite-size charge corrections, 20 runs: 2 to 3 s each on 4 vCPUs (AMD EPYC), summing to 47 s.", "Its runs, timed or not, include those on the perfect crystal, and any on an element, but not those behind its hull of competing phases."]}}